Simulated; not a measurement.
{"formula": "LaFe2GeSi", "space_group": "I4mm", "property": "electric field gradients and quadrupole couplings", "method": {"name": "r²SCAN", "program": "dft", "known_error": "In our tests on 74 crystals, none a known magnet or with a U, 83 quadrupole couplings lay typically 10% from the measured ones, but small ones can be far off, and in four salts with nearly degenerate d orbitals Fe's Mössbauer splittings were mostly 1.6 to 3 times too large."}, "notes": ["The gradients are for atoms at rest. Vzz is the tensor's principal value of largest size. A coupling is the size of eQVzz/h, for the isotope's tabulated quadrupole moment Q (Stone, IAEA, INDC(NDS)-0833, 2021).", "The gradients are those of the magnetic state, whose order, uneven filling of the orbitals or slight distortion can give a site a gradient or an asymmetry that the structure's symmetry forbids. Where it makes a site's atoms differ, the largest is given. An NQR line leaves out the hyperfine field of that order, which would split it.", "The remaining notes are on the crystal's structure and ground state.", "r²SCAN puts the magnetic metals Cr, Fe and Co too low in energy beside many of their compounds, so one that has been made can seem unstable, most of all where that element is among its competing phases.", "r²SCAN can give a metal moments that are too large, or that the real one lacks, and can choose the wrong order."], "caution": "Some of these results are doubtful; see the notes after them.", "values": {"sites": {"La": {"Vzz_1e21_V_per_m2": -2.71, "asymmetry": 0.0, "Vzz_axis": "along c", "isotope": "139La", "quadrupole_coupling_size_MHz": 13.5, "highest_NQR_line_MHz": 2.9}, "Fe": {"Vzz_1e21_V_per_m2": -1.81, "asymmetry": 0.82}, "Ge": {"Vzz_1e21_V_per_m2": 7.32, "asymmetry": 0.0, "isotope": "73Ge", "quadrupole_coupling_size_MHz": 34.7, "highest_NQR_line_MHz": 5.78}, "Si": {"Vzz_1e21_V_per_m2": 3.67, "asymmetry": 0.0}}}, "structure": {"cell": {"a": 4.055, "c": 10.778}, "sites": [["La", "2a", 0, 0, 0], ["Fe", "4b", 0, 0.5, 0.244], ["Ge", "2a", 0, 0, 0.3791], ["Si", "2a", 0, 0, 0.6214]], "relaxed_in": "r²SCAN", "starting_structure": "a guess, made by putting other elements into a known structure and scaling its cell"}, "ground_state": {"method": "r²SCAN", "program": "dft", "energy_above_hull_meV_per_atom": 72, "magnetic_order": "ferromagnetic"}, "notes_on_the_results": {"notes": ["At Fe, Ge and Si, a coarser mesh of k-points may change the gradient by up to a quarter, or by 0.04 × 10²¹ V/m² where it is small.", "Where the asymmetry is near 1, Vzz's sign and axis say little."]}, "run_times": {"this_property": ["r²SCAN single point with electric field gradients (5 atoms, 4,608 k-points, spin-polarised): 57 s on 16 vCPUs (AMD EPYC).", "r²SCAN single point with electric field gradients (5 atoms, 2,048 k-points, spin-polarised): 87 s on 4 vCPUs (AMD EPYC).", "Together these used 21 vCPU-minutes."]}}